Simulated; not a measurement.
{"formula": "MgMn6Sn6", "space_group": "P6/mmm", "property": "magnetic moments under pressure", "method": {"name": "r²SCAN, from cells of slightly less and more volume with the shape and atoms relaxed, at 0 K", "program": "dft", "known_error": "In our tests of r²SCAN on three strongly magnetic metals, the net moment's fall with pressure was within 12% of the measured one in two of them, but three times too small in YFe₂, and in 29 crystals whose d ln m/d ln V was 1 or more, another meta-GGA found no magnetic order in half, and typically differed by a factor of two in the rest."}, "notes": ["r²SCAN can give V, Cr or Mn moments that are too large, or that the real metal lacks, and may then make it far too soft. In one test, on ten metals in which a third or more of the atoms were of those elements and had at least 1 μB, three bulk moduli were 24 to 43% below the measured ones, and the rest within 18%.", "The values leave out spin–orbit coupling.", "The remaining notes are on the crystal's structure and ground state.", "r²SCAN puts grey tin, the reference for Sn, about 0.1 eV per atom too far below white tin, the metal (against the real difference in Mehl et al., arXiv:2010.07168). So a metal's formation energy can be about 0.1 eV too high for each Sn atom, as our fit to measured intermetallics also finds, with a wide scatter. That changes its energy above the hull only where elemental Sn is a competing phase.", "r²SCAN can give a metal moments that are too large, or that the real one lacks, and can choose the wrong order.", "r²SCAN's large moments on Mn made several metals' volumes over 5% too large in our tests."], "caution": "The crystal's structure or ground state is in some doubt; see the notes after the results.", "structure": {"cell": {"a": 5.631, "c": 9.034}, "sites": [["Mg", "1a", 0, 0, 0], ["Mn", "6i", 0.5, 0, 0.2492], ["Sn", "2c", "1/3", "2/3", 0], ["Sn", "2d", "1/3", "2/3", 0.5], ["Sn", "2e", 0, 0, 0.329]], "relaxed_in": "r²SCAN", "starting_structure": "a calculated one from the Materials Project"}, "values": {"log_moment_slope_with_log_volume": 0.82, "hydrostatic_bulk_modulus_GPa": 61.6}, "ground_state": {"method": "r²SCAN", "program": "dft", "energy_above_hull_meV_per_atom": 25, "magnetic_order": "antiferromagnetic"}, "notes_on_the_results": {"notes": ["With 2% less and more volume (steps of 0.02 in ln V), and the shape and atoms relaxed, in the same magnetic order, the pressure changes by +1.30 and −1.17 GPa, which is a bulk modulus of 61.6 GPa. Each 1% of volume changes a by 0.38% and c by 0.24%.", "The integral of the spin density's size, which is 1.83 μB per atom, changes by −1.67% when squeezed and by +1.62% when stretched, so d ln m/d ln V is 0.82.", "The remaining notes are on the crystal's structure and ground state.", "In its magnetic order, a distortion strains the crystal by up to 0.3% and shifts atoms by up to 0.07 Å, which is averaged out in the structure that is given."]}, "run_times": {"this_property": ["r²SCAN relaxation in a fixed cell, 6 runs (26 atoms, 200 k-points, spin-polarised): from 2.1 min (1 step) to 6.0 min (4 steps) on 16 vCPUs (Intel Xeon), summing to 23 min."]}}